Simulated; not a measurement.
{"formula": "Gd3CO2", "space_group": "Immm", "property": "relaxed structure and formation energy", "method": {"name": "r²SCAN", "program": "dft", "known_error": "On oxides and halides in our tests, it missed measured formation enthalpies by 0.07 eV per atom and volumes by 1% on average. Its competing phases and elements may have used any of our builds. Put on one zero, their energies agreed within 0.13 meV per atom in nine of ten, but about one magnetic run in fifty ended in another state."}, "notes": ["A learned potential took the relaxation's first steps, and DFT finished it. No distortion of lower symmetry was looked for, except any that an order of spins or orbitals brings, so the crystal may be unstable against one.", "The hull is built from a list of measured and predicted phases of these elements, in the same method. Most of those were relaxed by a learned potential and then loosely by DFT, which in a few left the potential's cell as it was.", "The states at the Fermi level are averaged over about 0.1 eV.", "A label such as Gd1 counts that element's sites, in the structure's order.", "Our list of phases has no other structure of this formula, so none was compared.", "Without a U, r²SCAN can turn an insulating oxide or halide with moments into a metal.", "r²SCAN can choose the wrong magnetic order in a metal."], "structure": {"cell": {"a": 3.537, "b": 4.966, "c": 10.536}, "sites": [["Gd", "2a", 0, 0, 0], ["Gd", "4i", 0, 0, 0.3369], ["C", "2d", 0.5, 0, 0.5], ["O", "4j", 0.5, 0, 0.1634]], "relaxed_in": "r²SCAN", "before_relaxation": {"source": "a guess, made by putting other elements into another crystal's structure, and relaxing or resizing it with learned potentials", "space_group": "Immm", "cell": {"a": 3.534, "b": 4.959, "c": 10.552}, "sites": [["Gd", "2a", 0, 0, 0], ["Gd", "4i", 0, 0, 0.3365], ["C", "2d", 0.5, 0, 0.5], ["O", "4j", 0.5, 0, 0.1629]]}}, "values": {"formation_energy_eV_per_atom": -2.277, "energy_above_hull_meV_per_atom": 0, "cohesive_energy_eV_per_atom": 6.5, "band_gap_eV": 0.0, "states_at_fermi_level_per_eV_per_atom": 0.19, "unenhanced_sommerfeld_coefficient_mJ_per_K2_per_mol_of_atoms": 0.44, "density_g_per_cm3": 9.26, "volume_Å3_per_atom": 15.42, "magnetic_order": "antiferromagnetic", "kind_of_order_is_decided_in_this_method": true, "net_moment_μB_per_formula_unit": 0.0, "dimensions_of_bonding": 3, "is_polar": false, "nearest_neighbours_Å": {"Gd–C": 2.47, "Gd–O": 2.47}, "neighbours": {"Gd1": "4 O at 2.47 Å and 2 C at 2.48 Å [GdO₄C₂ octahedron]", "Gd2": "2 C at 2.47 Å and 4 O (2 at 2.48 and 2 at 2.54 Å) [GdC₂O₄ octahedron]", "C": "6 Gd (4 at 2.47 and 2 at 2.48 Å)", "O": "6 Gd (2 at 2.47, 2 at 2.48 and 2 at 2.54 Å)"}, "shortest_distances_of_other_pairs_Å": {"Gd–Gd": 3.44}, "lowest_mixture_of_other_formulas": [{"formula": "Gd2CO", "space_group": "I4_1/amd", "share_of_atoms": 0.667, "formation_energy_eV_per_atom": -1.818, "structure_is_from": "our own calculations"}, {"formula": "Gd2O3", "space_group": "Ia-3", "share_of_atoms": 0.278, "formation_energy_eV_per_atom": -3.722, "structure_is_from": "the Materials Project"}, {"formula": "Gd", "share_of_atoms": 0.056}], "energy_above_that_mixture_meV_per_atom": -31}, "notes_on_the_results": {"notes": ["Through its 2 C and 4 O, each Gd shares edges with 12 Gd, and corners with 6 Gd (Gd–C/O–Gd 178 to 180°).", "The formation energy is relative to ferromagnetic hcp Gd, graphite and O₂ molecules.", "The relaxed crystal is itself among the listed phases, one built by analogy with a form of Y₃CO₂."]}, "run_times": {"relaxation_and_ground_state": ["The learned potential PET-OMat, first guess at the structure, which DFT may not use (6 atoms): 16 s on 4 vCPUs (Intel Xeon).", "r²SCAN single point, 8 runs (6 atoms, spin-polarised): from 10 s (120 k-points) to 46 s (576 k-points, light settings) on 4 vCPUs (Intel Xeon), summing to 3.7 min.", "r²SCAN single point, 10 runs (12 atoms, spin-polarised): from 7 s (256 k-points, light settings) to 19 s (240 k-points, light settings) on 16 vCPUs (Intel Xeon), summing to 2.1 min.", "r²SCAN relaxation, 2 runs (spin-polarised): 13 s (6 atoms, 432 k-points, 6 steps) and 19 s (12 atoms, 480 k-points, 4 steps) on 16 vCPUs (Intel Xeon).", "r²SCAN single point with band energies (12 atoms, 480 k-points, bands at 240 k-points, spin-polarised): 46 s on 16 vCPUs (Intel Xeon).", "Together these used 71 vCPU-minutes."]}}